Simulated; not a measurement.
{"step": "cyclo[CH2CH2CHCHCH]* → CpH* + H*", "abbreviations": {"CpH": "cyclopentadiene, C5H6"}, "face": "Mo₅Si₃(110)", "about": "Part of a network of reactions for the thermal atomic layer deposition of Mo5Si3 on itself. The slab was cut from the crystal at rev-vdW-DF2's lattice (a = 9.661, c = 4.905 Å), and is 6.8 Å thick, with its lowest 39% of atoms held and Si outermost. In rev-vdW-DF2 it had the lowest surface energy of 18 endings of 3 low-index faces that aren't polar, each in its smallest cell, at chemical potentials midway between those of the film's equilibria with its two neighbouring solids. In rev-vdW-DF2's tests of this slab with Cl, CO and an adatom, a finer k-mesh than the energies' moved an energy of adsorption by up to 0.01 eV (0.7%), a wider cell (where the site was the same) by 0.010 eV (0.5%), and more held layers by 0.11 eV (5.8%), where the percentages are of those energies' mean size.", "method": "Plane-wave PAW DFT in our DFT code. rev-vdW-DF2 made the structures and vibrations, from starts that learned potentials proposed, and r²SCAN+rVV10, optB88-vdW and RPBE are single points on those structures. optB88-vdW is close kin to rev-vdW-DF2, so their agreement shows little, and RPBE has no dispersion, so it binds large fragments too weakly. A star marks what is adsorbed. Each fragment is alone in its cell on a clean face, where a film that grows is crowded and rough. Energies are electronic, with no zero-point energy unless they say so. The slab is Mo30Si24, with its lowest 21 atoms held, in a cell of 1.01 nm² by 25 Å, with a dipole correction. Its k-mesh is 2×2 shifted for structures and 3×3 for energies, which are extrapolated from a Gaussian smearing of 0.2 eV. Each energy had a search for lower electronic states. rev-vdW-DF2's also tested for a magnet, and the other methods have spin only where it found one. Wavenumbers are with the slab held still, so by the reduced mass the stretch of a bond to one of its atoms is too low, by up to about half where that atom is much the lighter. Reactants and products are each at their lowest found, and apart, from runs that aren't among those timed here. Atoms count as bonded within 1.22 times the sum of their covalent radii plus 0.1 Å, and hollows of different stacking aren't told apart.", "search": "The learned potential PET-MAD began 18 scans and 40 guesses with the bonds half made, and refined the lowest, which it also tried at 24 other places. Another learned potential climbed from 32 copies of the lowest tops. DFT tried 2 of the lowest paths, and a lower one may exist. Moves between sites and conformers are taken to be faster than the step. One calculator jumped between all these structures, which is the likely cause of any warning on its trajectory's energy.", "known_errors": ["Against 15 barriers of small molecules on Ru, Rh, Ir and NiAl, derived from measurements (three are those of functionals that match molecular beams, one of them RPBE), the mean absolute error was 0.41 eV (46% of the mean size) in rev-vdW-DF2, 0.50 (55%) in r²SCAN+rVV10, 0.35 (39%) in optB88-vdW and 0.16 (18%) in RPBE. On average rev-vdW-DF2 put the 7 from the gas 0.56 eV (77%) too low, the 5 splittings on the surface 0.29 eV (31%) too low and the 3 recombinations 0.28 eV (22%) too high. In rev-vdW-DF2, 29 differences between them of over 0.2 eV (0.87 on average) were 58% off, and 86% had the right sign. So rev-vdW-DF2 missed our pass mark (0.2 eV and 25%, with differences under 50% off and 85% right in sign). RPBE met it. Trends between faces are barely tested. No measured case had a halogen, a precursor or a large ligand, or was on Mo or a silicide.", "A random 162 steps were searched again on PET-MAD alone, about three times as hard and from another seed. In rev-vdW-DF2 its top was over 0.1 eV lower (about 14% of a typical barrier) in 24, and that much higher in 11. Only 10 of the lower ones were converged saddles that lead to the products, and those were at most 0.5 eV lower.", "As a test of the program alone, VASP made r²SCAN+rVV10 single points on the same structures for 1099 steps of smaller fragments without spin. Its barriers differed from our DFT code's by a mean 0.004 eV (0.6% of their mean size), and by at most 0.03."], "outcome": "The top is a saddle that was converged on DFT's forces, with a negative curvature along its mode. DFT relaxations from its two sides gave the structures before and after it. Those could stop at 0.05 eV/Å, so either may be a shelf and no true minimum.", "top_above_the_reactants_eV": {"rev-vdW-DF2": 0.52, "r²SCAN+rVV10": 0.5, "optB88-vdW": 0.61, "RPBE": 0.69, "range": "0.19 eV, 33% of their mean size (0.11 eV without RPBE)"}, "reaction_energy_eV": {"rev-vdW-DF2": -0.35, "r²SCAN+rVV10": -0.39, "optB88-vdW": -0.3, "RPBE": -0.17, "range": "0.22 eV, 73% of their mean size (0.09 eV without RPBE)", "signs": "agree"}, "rates": {"about": "By transition-state theory, at kT/h over the highest in free energy of the top and the two sides, with no tunnelling, diffusion or count of equivalent paths. Where two fragments meet, a constant is per site, and is to be multiplied by both coverages. The adsorbate's atoms vibrate harmonically on a rigid slab, with imaginary modes and those under 50 cm⁻¹ raised to that, which understates the entropy of what is loosely bound.", "°C": [200, 300, 400], "forward": {"rev-vdW-DF2_zero_point_change_to_the_top_eV": -0.14, "rev-vdW-DF2_prefactor_over_the_top_at_300_°C_per_s": "2.3e+12", "log10_rate_constant_per_s": {"rev-vdW-DF2": [8.3, 9.0, 9.6], "r²SCAN+rVV10": [8.4, 9.1, 9.7], "optB88-vdW": [7.3, 8.2, 8.9], "RPBE": [6.5, 7.6, 8.3], "range": [1.9, 1.5, 1.4], "range_without_RPBE": [1.1, 0.9, 0.8]}}, "backward": {"rev-vdW-DF2_zero_point_change_to_the_top_eV": -0.03, "rev-vdW-DF2_prefactor_over_the_top_at_300_°C_per_s": "4.7e+12", "log10_rate_constant_per_s": {"rev-vdW-DF2": [3.7, 5.3, 6.4], "r²SCAN+rVV10": [3.3, 5.0, 6.2], "optB88-vdW": [3.1, 4.8, 6.0], "RPBE": [3.7, 5.3, 6.5], "range": [0.6, 0.5, 0.5], "range_without_RPBE": [0.6, 0.5, 0.4]}}}, "in_rev-vdW-DF2": {"apart": {"cyclo[CH2CH2CHCHCH]*": "C to 1 Si (×2); C to 1 Mo", "CpH*": "C to 1 Mo (×2); C to 1 Si (×2)", "H*": "H to 2 Mo"}, "along_the_path": {"before": {"eV_against_the_top_on_the_structures_mesh": -0.18, "parting_C5–H7_Å": 1.17, "bonded": "C to 1 Si (×2); C to 1 Mo (×2); H to 1 Mo"}, "top": {"eV_against_the_top_on_the_structures_mesh": 0.0, "parting_C5–H7_Å": 1.53, "bonded": "C to 1 Si (×2); C to 1 Mo (×2); H to 2 Mo"}, "after": {"eV_against_the_top_on_the_structures_mesh": -0.53, "parting_C5–H7_Å": 3.0, "bonded": "C to 1 Si (×2); H to 2 Mo"}}, "at_the_top": {"bonds_to_the_slab_Å": {"C1–Si(s)": [1.9], "C3–Mo(s)": [2.39], "C5–Mo(s)": [2.47], "H7–Mo(s)": [1.81, 2.15], "C11–Si(s)": [1.92]}, "own_bonds_Å": {"C1–C3": 1.52, "C3–C5": 1.43, "C5–C8": 1.52, "C1–C11": 1.55, "C8–C11": 1.54}, "bader_charge_e": -1.52, "bader_charges_e": {"C1": -0.62, "C3": -0.2, "C5": -0.11, "C8": 0.04, "C11": -0.61}, "work_function_eV": {"clean": 4.92, "with_it": 4.1}, "d_band_centre_of_the_bonded_atoms_when_clean_eV": -0.32, "largest_move_of_a_slab_atom_Å": 0.27, "wavenumbers_cm-1": "782i 149 157 209 280 310 445 504 571 663 715 723 853 866 893 898 951 978 1008 1030 1052 1114 1140 1151 1198 1246 1274 1343 1425 1626 2899 2948 2958 3001 3014 3071", "structure_Å": "C1 0.00 0.00 1.76; H2 0.64 -0.12 2.65; C3 -0.83 -1.22 1.40; H4 -0.37 -2.21 1.47; C5 -2.22 -0.99 1.65; H6 -2.81 -1.81 2.07; H7 -3.06 -1.29 0.41; C8 -2.37 0.39 2.27; H9 -2.41 0.25 3.37; H10 -3.29 0.92 1.97; C11 -1.07 1.11 1.85; H12 -0.79 1.94 2.52; Si(s) 0.82 0.03 0.05; Mo(s) -1.76 -0.85 -0.78; Mo(s) -3.59 -2.79 -1.04; Si(s) -1.21 1.72 0.04"}}, "run_times": ["a search for a fragment's poses with the learned potential PET-MAD (66 atoms): 666 s on 16 vCPUs (Intel Xeon).", "a search for a step's saddles with the learned potential PET-MAD (66 atoms): 888 s on 16 vCPUs (AMD EPYC).", "rev-vdW-DF2 search for a saddle and its ends in our DFT code, with the learned potential PET-MAD choosing the steps (66 atoms): 1,193 s on 16 vCPUs (Intel Xeon).", "rev-vdW-DF2 relaxation of a slab in our DFT code (54 atoms): 20 s on 16 vCPUs (AMD EPYC).", "rev-vdW-DF2 single point on a slab in our DFT code, with a search for lower electronic states, 3 runs (54 to 66 atoms): 17 to 580 s each on 16 vCPUs (AMD EPYC, Intel Xeon).", "r²SCAN+rVV10 single point on a slab in our DFT code, with a search for lower electronic states, 2 runs (54 to 66 atoms): 51 to 187 s each on 16 vCPUs (AMD EPYC, Intel Xeon).", "optB88-vdW single point on a slab in our DFT code, with a search for lower electronic states, 2 runs (54 to 66 atoms): 41 to 51 s each on 16 vCPUs (Intel Xeon).", "RPBE single point on a slab in our DFT code, with a search for lower electronic states, 2 runs (54 to 66 atoms): 22 to 41 s each on 16 vCPUs (AMD EPYC, Intel Xeon).", "searches for saddles and their ends with a learned potential, and not DFT (66 atoms): 26 s on one shared H100.", "rev-vdW-DF2 force constants of an adsorbate by finite differences in our DFT code, 2 runs (66 atoms): 709 to 835 s each on 16 vCPUs (AMD EPYC, Intel Xeon)."]}